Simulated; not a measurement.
{"formula": "SrSO4", "space_group": "Pnma", "property": "point defect", "of": {"defect": "Li on Sr's site"}, "method": {"name": "r²SCAN supercell at one k-point, searched from several starting structures in PBEsol, corrected for its size, and set against HSE06's band edges", "program": "VASP 6.6.1, with our DFT code for the band edges and the permittivity, and pydefect 0.10.1 for the correction", "known_error": "Twenty-four acceptors' levels were 0.26 eV from measured ones on average, and mostly too deep, and localised holes were up to 0.8 eV too deep; formation energies were 0.5 eV off for Schottky and Frenkel pairs, nearly all in halides, and a like calculation of neutral oxygen vacancies was 0.8 eV off."}, "notes": ["Charges from +1 to −1 were calculated, in a supercell of 96 atoms whose images lie 10.8 Å apart. There, at one mean-value k-point, away from Γ, VASP relaxed eight defect structures with PBEsol, and then, with r²SCAN, the best at each charge that the defect held. A relaxation stops, often at its first step in the second functional, once it is predicted to gain under 4 meV more in the first or 8 meV in the second, and that gain is counted. One that runs out of steps may have up to 50 meV left. The size correction (after Kumagai and Oba) uses a static permittivity of 8 to 38 by axis.", "The remaining notes are on the crystal's structure and ground state.", "The gap in r²SCAN is typically 20 to 30% too narrow, by our tests."], "caution": "Some of these results are doubtful; see the notes after them.", "values": {"host_band_gap_eV": 8.09, "stable_charges": [0, -1], "further_charges_may_be_stable": true, "transition_levels": [{"charges": "0/-1", "above_valence_band_eV": 1.65, "below_conduction_band_eV": 6.44, "kind": "hole localised at the defect"}], "formation_energy_with_fermi_level_at_valence_band_top_eV": {"0": 1.6, "-1": 3.26}, "formation_energy_with_fermi_level_in_mid_gap_eV": -0.79, "growth_for_these_energies": {"favours_the_defect": "most", "chemical_potentials_from_elements_at_0_K_eV": {"Li": -4.02, "Sr": -8.27}, "in_equilibrium_with": ["O₂ gas at 1000 K and 1 bar", "solid Li₂S₂O₇ from the Materials Project"]}, "unpaired_electrons": {"0": 1, "-1": 0}, "capture_of_a_carrier": {"charge_before": 0, "captures": "electron", "zero_phonon_line_eV": 6.44, "relaxation_energy_eV": 1.59, "mean_phonon_energy_meV": 76, "huang_rhys_factor": 21.0, "classical_barrier_to_nonradiative_capture_eV": 3.71, "emission_peak_if_radiative_eV": 4.85, "emission_width_at_300_K_eV": 0.86}}, "structure": {"cell": {"a": 8.361, "b": 5.353, "c": 6.883}, "sites": [["Sr", "4c", 0.1838, 0.25, 0.1572], ["S", "4c", 0.0629, 0.25, 0.6842], ["O", "4c", 0.1952, 0.25, 0.542], ["O", "4c", 0.4057, 0.25, 0.9095], ["O", "8d", 0.0781, 0.0249, 0.8104]], "relaxed_in": "r²SCAN", "starting_structure": "a measured one from the Crystallography Open Database"}, "ground_state": {"method": "r²SCAN", "program": "our DFT code", "energy_above_hull_meV_per_atom": 0, "magnetic_order": "none"}, "notes_on_the_results": {"notes": ["Aligned by the mean electrostatic potential, HSE06's valence-band top lies 0.84 eV below r²SCAN's, and its conduction-band bottom 0.30 eV above r²SCAN's, whose gap is 6.96 eV with the supercell's settings. Unless it is said below, a deep level stays put while those edges move, so its depth changes by that edge's shift.", "At the level (0/−1) the hole is localised on a pair of O that were 2.39 Å apart. Its energy is taken from the orbital that it empties, in the distorted cell with that orbital filled, since r²SCAN would spread it out, and moves with the valence-band top from r²SCAN to HSE06. It isn't known whether the defect can turn positive, since no starting structure put a second hole into the first one's distortion.", "At a charge of −1, it has 3 O at 1.97 Å, where Sr had 10 O at 2.52 to 2.97 Å (of which 7 O are now 2.76 to 3.82 Å away), and lies 1.0 Å off the site. At a charge of 0 the defect has the localised hole. It is shared by two O, which close from 2.39 to 2.22 Å and hold 51% and 38% of its orbital.", "At a charge of 0 the defect can capture an electron from the conduction-band bottom, which frees 6.44 eV. The atoms then move, by 4.1 amu^½ Å in mass-weighted distance, and give 1.59 eV to phonons, so the emission peaks at 4.85 eV. Of that relaxation, 0.54 eV is the correction for the cell's size, mostly for the ions' polarisation beyond it. The motion and its forces are only those within the cell. By the forces that set off that motion, the phonons' mean energy is 76 meV, and so the Huang–Rhys factor is 21. That makes the band 0.82 eV wide at half its height in the cold, and 0.86 eV at 300 K. The two states' parabolas cross 3.7 eV up, which is the classical barrier to capture without light. Any error in HSE06's gap passes into these energies. Stiff modes rule the phonons' mean energy, so the Huang–Rhys factor is a lower bound. The electron is taken from its band's edge, though by this method it first traps itself in this crystal, by 1.93 eV, which would lower the zero-phonon line by as much. In our tests in GaN, this method's emission peaks were 0.15 to 0.9 eV too low.", "By this method a hole also traps itself in the perfect crystal, by 1.08 eV, so no more than the rest of its depth binds it to the defect.", "O₂ is taken as no richer than at 1000 K and 1 bar, and all else is at 0 K. With the Fermi level less than 4.84 eV below the conduction-band bottom its energy is below zero, so it would form until it had pushed the Fermi level back.", "Only the nearest neighbours are listed, so longer bonds may be left out. HSE06 often makes so wide a gap too narrow, by a few tenths of an eV or, in the widest, by over 2 eV, so levels may lie further from one edge or both than is given, and one just inside the true gap may be missed. The edges' error also passes into the formation energies of charged states, and of those with a shallow or localised carrier.", "Another form of this crystal is 2 meV per atom lower, so this one may be unstable to a distortion that this supercell can't hold."]}, "run_times": {"this_property": ["Our DFT code, r²SCAN single point (24 atoms, 36 k-points): 10 s on 4 vCPUs (AMD EPYC).", "Our DFT code, HSE06 single point with band energies (24 atoms, 24 k-points, bands at 3 k-points): 70 s on 16 vCPUs (AMD EPYC).", "Our DFT code, r²SCAN single point with band energies (24 atoms, 90 k-points, bands at 4 k-points): 19 s on 4 vCPUs (AMD EPYC).", "Our DFT code, r²SCAN DFPT Γ-point phonons, permittivity and Born charges with their ground state (24 atoms, 36 k-points, further k-points of its own for the field's response): 47 s on 16 vCPUs (AMD EPYC).", "pydefect, finite-size charge corrections, 18 runs: 2 to 4 s each on 4 vCPUs (AMD EPYC), summing to 51 s.", "Its runs, timed or not, include those on the perfect crystal, and any on an element, but not those behind its hull of competing phases."]}}